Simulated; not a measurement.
{"formula": "FeCo3Ir4", "space_group": "I4/mmm", "property": "Mössbauer parameters", "of": {"nucleus": "193Ir"}, "method": {"name": "r²SCAN", "program": "dft", "known_error": "These runs use the DFT code's usual PAW data, as the ground state did."}, "notes": ["The hyperfine field rests on the calculated magnetic order, leaves out its orbital and dipolar parts, which can be as large, and isn't given as a value. It has hardly been tested at this nucleus, and may be several times off.", "Spin–orbit coupling is left out, which can move the gradients at and beside Ir. In our tests it moved some heavy elements' by next to nothing, and Bi's in Bi₂Se₃ by over half.", "The gradients are those of the magnetic state, whose order, uneven filling of the orbitals or slight distortion can give a site a gradient or an asymmetry that the structure's symmetry forbids.", "The remaining notes are on the crystal's structure and ground state.", "r²SCAN puts the magnetic metals Cr, Fe and Co too low in energy beside many of their compounds, so one that has been made can seem unstable, most of all where that element is among its competing phases.", "r²SCAN can give a metal moments that are too large, or that the real one lacks, and can choose the wrong order."], "values": {"sites": {"Ir": {"isomer_shift_mm_per_s": 0.63, "quadrupole_splitting_mm_per_s": 1.86, "Vzz_1e21_V_per_m2": 12.1, "asymmetry": 0.02, "Vzz_axis": "along c", "contact_hyperfine_field_T": null}}}, "structure": {"cell": {"a": 3.805, "c": 14.148}, "sites": [["Fe", "2a", 0, 0, 0], ["Co", "2b", 0, 0, 0.5], ["Co", "4e", 0, 0, 0.2501], ["Ir", "8g", 0, 0.5, 0.1264]], "relaxed_in": "r²SCAN", "starting_structure": "a calculated one from the Alexandria database"}, "ground_state": {"method": "r²SCAN", "program": "dft", "energy_above_hull_meV_per_atom": 74, "magnetic_order": "ferrimagnetic", "kind_of_order_is_decided_in_this_method": false}, "notes_on_the_results": {"notes": ["The parameters are for atoms at rest. Velocities are for the γ ray of 73 keV. The splitting has the sign of eQVzz, for the ground level's tabulated quadrupole moment Q of +751 mb (Stone, IAEA, INDC(NDS)-0833, 2021).", "At Ir the calculation gives a contact hyperfine field of size 24.6 T.", "By Löwdin's projections in the DFT code, Ir's d orbitals hold 8.03 electrons, and dxy + dx²−y² − (dxz + dyz)/2 − dz² is −0.09, with z along the axis of Vzz. These counts move charge from anions to cations, so they compare only between sites with like neighbours, and to about 0.03 electron. A positive imbalance makes Vzz more positive, but uneven p orbitals, which aren't counted, often outweigh it.", "The isomer shift is against Ir metal, from the density at the nucleus by a straight line that is fitted to the measured shifts of 7 sites. So few sites make the known error itself unsure, and five of them are complex ions, which we calculated in salts of our own choice."]}, "run_times": {"this_property": ["r²SCAN single point with electric field gradients (8 atoms, 3,888 k-points, spin-polarised): 94 s on 16 vCPUs (Intel Xeon).", "r²SCAN single point with electric field gradients on a coarser k-mesh as a check (8 atoms, 1,728 k-points, spin-polarised): 3.0 min on 4 vCPUs (Intel Xeon).", "r²SCAN single point (8 atoms, 1,024 k-points, spin-polarised): 97 s on 4 vCPUs (AMD EPYC).", "Together these used 44 vCPU-minutes."]}}